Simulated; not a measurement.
{"formula": "MgVSiO5", "space_group": "P1", "property": "altermagnetism and spin splitting", "method": {"name": "r²SCAN+U (U = 1 eV on V)", "program": "dft", "known_error": "Its classing of a given order agreed with a second analysis for all 137 antiferromagnets in our tests, so it is as sure as the calculated order and structure."}, "notes": ["These values belong to the calculated collinear order, which may well not be the real one, and another order would have others.", "The remaining notes are on the crystal's structure and ground state.", "r²SCAN+U can choose the wrong magnetic order, or give one to a crystal that really has none.", "A U can give moments to a compound with one d electron that really has none, as it does the metal SrVO₃, and VO₂, whose ions really pair."], "caution": "The crystal's structure or ground state is in some doubt; see the notes after the results.", "values": {"is_altermagnet": false, "largest_spin_moment_within_a_sphere_μB": 0.75}, "structure": {"cell": {"a": 5.083, "b": 5.325, "c": 6.952, "alpha": 104.85, "beta": 101.59, "gamma": 107.94}, "sites": [["Mg", "1a", 0, 0, 0], ["Mg", "1a", 0.2895, 0.6078, 0.4971], ["V", "1a", 0.6307, 0.287, 0.2165], ["V", "1a", 0.6653, 0.2714, 0.7106], ["Si", "1a", 0.3446, 0.6012, 0.934], ["Si", "1a", 0.9569, 0.9516, 0.4463], ["O", "1a", 0.0712, 0.4888, 0.7217], ["O", "1a", 0.2538, 0.0436, 0.6333], ["O", "1a", 0.3334, 0.3871, 0.0665], ["O", "1a", 0.3471, 0.8992, 0.0738], ["O", "1a", 0.5449, 0.3568, 0.443], ["O", "1a", 0.63, 0.6429, 0.8505], ["O", "1a", 0.6799, 0.9262, 0.5355], ["O", "1a", 0.7517, 0.2213, 0.9415], ["O", "1a", 0.9424, 0.6478, 0.3051], ["O", "1a", 0.9531, 0.1491, 0.2986]], "relaxed_in": "r²SCAN+U (U = 1 eV on V)", "starting_structure": "a calculated one from the Materials Project"}, "ground_state": {"method": "r²SCAN+U", "program": "dft", "energy_above_hull_meV_per_atom": 46, "magnetic_order": "antiferromagnetic", "kind_of_order_is_decided_in_this_method": false}, "notes_on_the_results": {"notes": ["In the calculated order, spins are parallel out to 5.08 Å, and opposed in all of the V1–V1 pairs at 5.32 Å and in all of the V2–V2 pairs at 5.32 Å. An element's sites are numbered as they come in the structure. The real crystal's pattern can be another.", "It isn't an altermagnet, since a translation takes one spin's atoms to the other's, which makes the two spins' bands the same at every k-point. None of the orders that were searched is one.", "The remaining notes are on the crystal's structure and ground state.", "Learned potentials relaxed some other structures of this formula and put them higher, and DFT didn't calculate them, so one may still be lower.", "The magnetic order is undecided, since the lowest states are too close to rank with confidence.", "The gap depends on the order: in r²SCAN+U and on the same k-points, another state, with a net moment of 1.0 μB per formula unit, has a gap that is 0.08 eV narrower."]}}